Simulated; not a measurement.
{"formula": "BiAlO3", "space_group": "Pmc2_1", "property": "Pockels effect", "method": {"name": "r²SCAN perturbation theory for χ⁽²⁾, the Raman tensors, the Born charges and the vibrations at Γ, in a clamped cell at 0 K and at low optical frequency", "program": "The DFT code, with our own scripts for combining those by Veithen, Gonze and Ghosez's formula", "known_error": "In our tests on ten bulk crystals with gaps over 1.5 eV in r²SCAN, a main entry was typically 16% from the measured one and 0.6 to 1.3 times it, but three or four times off against films of AlN and GaN, and other entries were rougher."}, "notes": ["r is in Voigt's notation, with x, y and z along a, b and c. Symmetry gives the entries that aren't listed, and all change sign in the inverted crystal.", "Each largest value is over all polarisations of the light and directions of the field. The field's sense, which isn't given, is the one that makes r positive, and its parts' signs follow that.", "A field E changes the refractive index n by −n³rE/2.", "Where a cation has a lone pair, as Pb, Bi and Sn can, r²SCAN can greatly overstate the polar distortion, as it did in PbTiO₃ and Sn₂P₂S₆.", "The tests that give the known error had no compound of Bi.", "The values leave out spin–orbit coupling.", "The remaining notes are on the crystal's structure and ground state.", "With spin–orbit coupling a gap in r²SCAN is usually too narrow, so it needn't be nearer the real one than the gap without."], "caution": "The crystal's structure or ground state is in some doubt; see the notes after the results.", "structure": {"cell": {"a": 3.637, "b": 5.593, "c": 5.75}, "sites": [["Bi", "2a", 0, 0.1952, 0], ["Al", "2b", 0.5, 0.2953, 0.4372], ["O", "2a", 0, 0.2381, 0.3819], ["O", "2b", 0.5, 0.0222, 0.6247], ["O", "2b", 0.5, 0.4635, 0.144]], "relaxed_in": "r²SCAN", "starting_structure": "a calculated one from the Alexandria database"}, "values": {"largest_r_pm_per_V": 11.5, "largest_n3r_pm_per_V": 132, "largest_n3r_over_the_permittivity_along_the_field_pm_per_V": 5.5, "of_the_largest_r": {"light_polarised": "at θ = 40° from z and φ = 0° from x", "field": "at θ = 58° from z and φ = 0° from x", "electrons_part_pm_per_V": 0.34, "ions_part_pm_per_V": 11.1, "clamped_permittivity_along_the_field": 74.3, "vibrations_that_give_most": [{"frequency_cm-1": 86, "part_pm_per_V": 8.0, "kinetic_energy": "56% on O, 26% on Bi and 18% on Al"}, {"frequency_cm-1": 224, "part_pm_per_V": 1.95, "kinetic_energy": "64% on O, 20% on Al and 16% on Bi"}]}, "of_the_largest_n3r_over_the_permittivity": {"light_polarised": "at θ = 29° from z and φ = 90° from x", "field": "at θ = 23° from z and φ = 90° from x", "refractive_index": 2.182, "r_pm_per_V": 9.05, "electrons_part_pm_per_V": 1.53, "ions_part_pm_per_V": 7.52, "clamped_permittivity_along_the_field": 17.1, "vibrations_that_give_most": [{"frequency_cm-1": 224, "part_pm_per_V": 3.86, "kinetic_energy": "64% on O, 20% on Al and 16% on Bi"}, {"frequency_cm-1": 192, "part_pm_per_V": 1.32, "kinetic_energy": "56% on O, 26% on Bi and 19% on Al"}]}, "r_pm_per_V": {"r51": 9.84, "r33": 8.51, "r42": 5.99, "r23": 4.89, "r13": 2.72}, "electrons_parts_pm_per_V": {"r51": 0.0, "r33": 1.05, "r42": 1.43, "r23": 1.4, "r13": 0.0}, "ions_parts_pm_per_V": {"r51": 9.84, "r33": 7.46, "r42": 4.55, "r23": 3.49, "r13": 2.72}, "refractive_indices_for_light_polarised": {"along a": 2.372, "along b": 2.202, "along c": 2.176}}, "ground_state": {"method": "r²SCAN", "program": "dft", "energy_above_hull_meV_per_atom": 59, "magnetic_order": "none"}, "notes_on_the_results": {"notes": ["The electrons' response keeps r²SCAN's own gap, which is about 3.6 eV on its k-mesh, though a mesh can miss the band edges. The cell is clamped, as above its acoustic resonances, so the part that a piezoelectric strain adds is left out.", "The product n³r is largest for about the same light and field as r.", "The remaining notes are on the crystal's structure and ground state.", "Another structure of this formula, one built by analogy with a form of BiGaO₃, in space group Pcca, lies 13 meV per atom below the crystal.", "Another structure of this formula, a measured one (COD 4002369) in space group R3c, lies 6 meV per atom below the crystal.", "Without spin–orbit coupling, a wide gap in r²SCAN of an oxide of Bi is typically within about 10% of the measured edge of absorption."]}, "run_times": {"this_property": ["r²SCAN DFPT Raman tensors and χ⁽²⁾ with their ground state (10 atoms, 45 k-points, 140-point k-mesh for the density and further k-points of its own for the field's response): 59 s on 16 vCPUs (Intel Xeon).", "r²SCAN DFPT Γ-point phonons, permittivity and Born charges with their ground state (10 atoms, 72 k-points, further k-points of its own for the field's response): 12 s on 16 vCPUs (AMD EPYC).", "r²SCAN DFPT Γ-point phonons with their ground state (10 atoms, 300 k-points): 23 s on 16 vCPUs (AMD EPYC).", "Together these used 25 vCPU-minutes."]}}